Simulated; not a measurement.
{"step": "Ru(CH2CHCHCH2)(PhEt)* → Ru(CH2CHCHCH)(PhEt)* + H*", "covered_by": "CO*, 10 in the cell, or 5.9 a nm²", "abbreviations": {"PhEt": "ethylbenzene, C8H10"}, "face": "Ru(10-15)", "about": "Part of a network of reactions for the thermal atomic layer deposition of Ru on itself. The slab was cut from the crystal at rev-vdW-DF2's lattice (a = 2.711, c = 4.276 Å), and is 7.2 Å thick, with its lowest 50% of atoms held. It has narrow (0001) terraces, between steps of both close-packed sorts. In rev-vdW-DF2's tests of this slab with Cl, CO and an adatom, a finer k-mesh than the energies' moved an energy of adsorption by up to 0.01 eV (0.6%), a wider cell (where the site was the same) by 0.01 eV (0.6%), and more held layers by 0.13 eV (7.0%), where the percentages are of those energies' mean size.", "method": "Plane-wave PAW DFT in our DFT code. rev-vdW-DF2 made the structures and vibrations, from starts that learned potentials proposed, and r²SCAN+rVV10, optB88-vdW and RPBE are single points on those structures. optB88-vdW is close kin to rev-vdW-DF2, so their agreement shows little. RPBE has no dispersion, so it binds large fragments too weakly, to the slab and to each other. A star marks what is adsorbed. Energies are electronic, with no zero-point energy unless they say so. PET-MAD ran with D3 dispersion. The slab is Ru100, with its lowest 50 atoms held, in a cell of 1.69 nm² by 25 Å, with a dipole correction. Its k-mesh is 2×2 shifted for structures and 2×2 shifted for energies, which are extrapolated from a Gaussian smearing of 0.2 eV. Each energy had a search for lower electronic states. rev-vdW-DF2's also tested for a magnet, and the other methods have spin only where it found one. In a bond or a structure the slab's atoms are marked (s) and the layer's (l), and z is from the slab's highest atom under the layer alone. Atoms count as bonded within 1.22 times the sum of their covalent radii plus 0.1 Å, and hollows of different stacking aren't told apart. Wavenumbers are with the slab held still, so by the reduced mass the stretch of a bond to one of its atoms is too low, by up to about half where that atom is much the lighter. The layer is held still too, so the stretch of a heavy atom's bond to one of its light atoms can be several times too low. The layer's copies are spectators, and whatever the equation names is added to them. Every structure has that same count, which stay whole on the slab but are arranged anew, and its energy is taken against the layer alone, as its own search arranged it, which needn't be the lowest way. What is added can squeeze the spectators into the rest of a small cell, which can cost more than on a wide face at this coverage. Only a metal atom that is added, bare or in a complex, may bond to spectators, and not if one of its ligands is their like. Any other bond to one counts as another species, and so as another step. Whether such a layer would form, or last at a process's temperature, isn't tested here. Each reactant and product is at its lowest found, in a cell of its own with the whole layer. But Ru(CH2CHCHCH2)(PhEt)* was sought by landing the free molecule, so a lower form may lie behind a barrier. A path may pass through such a form, and the values still count from the given one.", "the_layer_alone_in_rev-vdW-DF2": {"copies_by_their_bonds": {"C to 2 Ru": 10}}, "search": "The learned potential PET-MAD began 18 scans and 40 guesses with the bonds half made, tried tops in 64 further arrangements of the spectators, and refined the lowest. DFT tried 3 of its lowest paths, and a lower one may exist. Moves between sites, of the spectators too, are taken to be faster than the step.", "known_errors": ["Against 15 barriers of small molecules on Ru, Rh, Ir and NiAl, derived from measurements (three are those of functionals that match molecular beams, one of them RPBE), the mean absolute error was 0.41 eV (46% of the mean size) in rev-vdW-DF2, 0.50 (55%) in r²SCAN+rVV10, 0.35 (39%) in optB88-vdW and 0.16 (18%) in RPBE. On average rev-vdW-DF2 put the 7 from the gas 0.56 eV (77%) too low, the 5 splittings on the surface 0.29 eV (31%) too low and the 3 recombinations 0.28 eV (22%) too high. In rev-vdW-DF2, 29 differences between them of over 0.2 eV (0.87 on average) were 58% off, and 86% had the right sign. So rev-vdW-DF2 missed our pass mark (0.2 eV and 25%, with differences under 50% off and 85% right in sign). RPBE met it. Trends between faces are barely tested. No measured case had a halogen, a precursor or a large ligand, or was on Mo or a silicide.", "In all 26 whole reactions that were checked against tabulated enthalpies (of metal halides, carbonyls and RuO₄), all four methods put the way from the gaseous precursor to the film too far uphill, by a mean 1.6 to 1.9 eV a molecule (47% to 57% of the mean size). Their spread doesn't show this error, and how it's shared among the steps is unknown.", "That check is of clean faces. Among spectators only two values were checked, water's binding among O on Ru and CO's barrier to burning among O on Rh (with 0.44 of a layer, against the measured 0.5), and the mean absolute error was 0.18 eV (20% of the mean size) in rev-vdW-DF2, 0.33 (37%) in r²SCAN+rVV10, 0.18 (21%) in optB88-vdW and 0.27 (30%) in RPBE. These are too few for a pass.", "A lower arrangement may exist. A fragment that is no step's reactant has seldom had such a start.", "Of 161 random states and tops on covered faces, a search twice as long from another seed found one lower by over 0.1 eV for 29 (18%), by 1.12 eV at most, and only a higher one for 25. It found one for 1 of the 2 that had none.", "In 14 random cases with no spin in the narrower cells, VASP's r²SCAN+rVV10 gave the saddles' heights over their two ends within 0.008 eV of this program's on average (1.0% of their mean size), and 0.04 eV at worst."], "outcome": "The top is a saddle that was converged on DFT's forces, with a negative curvature along its mode. DFT relaxations from its two sides gave the structures before and after it. Those could stop at 0.05 eV/Å, so either may be a shelf and no true minimum.", "top_above_the_reactants_eV": {"covered": {"rev-vdW-DF2": 0.6, "r²SCAN+rVV10": 0.59, "optB88-vdW": 0.73, "RPBE": 0.67, "range": "0.14 eV, 22% of their mean size (0.14 eV without RPBE)"}}, "top_above_the_free_molecule_eV": {"covered": {"rev-vdW-DF2": -3.39, "r²SCAN+rVV10": -3.95, "optB88-vdW": -3.26, "RPBE": 0.73, "range": "4.68 eV, 165% of their mean size (0.69 eV without RPBE)", "signs": "differ, but only by RPBE's"}, "clean": {"rev-vdW-DF2": -4.92, "r²SCAN+rVV10": -5.48, "optB88-vdW": -4.71, "RPBE": -2.02}}, "rise_of_the_top_from_the_clean_face_eV": {"rev-vdW-DF2": 1.53, "r²SCAN+rVV10": 1.53, "optB88-vdW": 1.45, "RPBE": 2.75, "range": "1.30 eV, 72% of their mean size (0.08 eV without RPBE)", "signs": "agree"}, "rates": {"about": "By transition-state theory, at kT/h over the highest in free energy of the top and the two sides, with no tunnelling, diffusion or count of equivalent paths. Where two fragments meet, a constant is per site, and is to be multiplied by both coverages. The adsorbate's atoms vibrate harmonically on a rigid slab, with imaginary modes and those under 50 cm⁻¹ raised to that, which understates the entropy of what is loosely bound. They leave out the layer's own vibrations and the entropy of its arrangements. The products apart have no energy here, so no rise to them is counted.", "°C": [200, 300, 400], "forward": {"rev-vdW-DF2_zero_point_change_to_the_top_eV": -0.12, "rev-vdW-DF2_prefactor_over_the_top_at_300_°C_per_s": "1.7e+12", "log10_rate_constant_per_s": {"rev-vdW-DF2": [7.0, 8.0, 8.6], "r²SCAN+rVV10": [7.2, 8.1, 8.7], "optB88-vdW": [5.7, 6.9, 7.7], "RPBE": [6.4, 7.4, 8.2], "range": [1.5, 1.2, 1.0], "range_without_RPBE": [1.5, 1.2, 1.0]}}, "from_the_gas": {"about": "Of an ideal gas that is trapped at every collision, and then either leaves or takes this step, on 15 sites a nm². It assumes a free way to where the path begins, which may be a ready hole in the layer, so the real chance may be orders of magnitude lower.", "collisions_per_site_and_s_at_10_Pa": [5000.0, 4500.0, 4200.0], "log10_chance_per_collision_if_the_way_in_is_free": {"rev-vdW-DF2": [0.0, 0.0, 0.0], "r²SCAN+rVV10": [0.0, 0.0, 0.0], "optB88-vdW": [0.0, 0.0, 0.0], "RPBE": [-12.4, -11.2, -10.3], "range": [12.4, 11.2, 10.3], "range_without_RPBE": [0.0, 0.0, 0.0]}}}, "in_rev-vdW-DF2": {"apart": {"Ru(CH2CHCHCH2)(PhEt)*": "Ru to 5 Ru; C to 2 Ru (×3); C to 1 Ru (×2); H to 1 Ru", "H*": "H to 3 Ru"}, "along_the_path": {"before": {"eV_against_the_top_on_the_structures_mesh": -0.16, "parting_C9–H11_Å": 1.17, "bonded": "Ru to 5 Ru; C to 1 Ru (×3); C to 2 Ru (×2); H to 1 Ru"}, "top": {"eV_against_the_top_on_the_structures_mesh": 0.0, "parting_C9–H11_Å": 1.52, "bonded": "Ru to 5 Ru; C to 1 Ru (×3); C to 2 Ru (×2); H to 1 Ru"}, "after": {"eV_against_the_top_on_the_structures_mesh": -0.54, "parting_C9–H11_Å": 2.52, "bonded": "Ru to 5 Ru; C to 1 Ru (×3); C to 2 Ru (×2); H to 3 Ru; H to 1 Ru"}}, "at_the_top": {"bonds_to_the_slab_Å": {"Ru1–Ru(s)": [2.68, 2.71, 2.72, 2.79, 2.79], "C2–Ru(s)": [2.1], "C5–Ru(s)": [2.31, 2.38], "C9–Ru(s)": [2.12], "H11–Ru(s)": [1.67], "C22–Ru(s)": [2.21, 2.38], "C24–Ru(s)": [2.17]}, "own_bonds_Å": {"C2–C5": 1.46, "Ru1–C7": 2.22, "C5–C7": 1.49, "Ru1–C9": 2.39, "C7–C9": 1.42, "C12–C16": 1.53, "Ru1–C19": 2.29, "C16–C19": 1.5, "Ru1–C20": 2.36, "C19–C20": 1.43, "C20–C22": 1.48, "C22–C24": 1.44, "Ru1–C26": 2.38, "C24–C26": 1.45, "Ru1–C28": 2.25, "C19–C28": 1.41, "C26–C28": 1.43}, "bader_charge_e": -0.31, "bader_charges_e": {"Ru1": 0.32, "C2": -0.16, "C5": -0.19, "C7": -0.08, "C9": -0.27, "C12": 0.03, "C16": 0.07, "C19": -0.05, "C20": -0.1, "C22": -0.18, "C24": -0.09, "C26": -0.09, "C28": -0.08}, "work_function_eV": {"the_layer_alone": 6.59, "with_it": 5.37}, "wavenumbers_cm-1": "802i 62 83 93 98 114 127 139 161 193 194 211 226 248 256 267 284 303 343 382 386 409 424 445 481 511 537 573 607 639 672 734 771 810 816 840 847 856 869 903 925 932 940 959 967 999 1019 1037 1044 1062 1069 1123 1126 1175 1217 1223 1243 1250 1277 1292 1312 1354 1364 1368 1389 1399 1424 1428 1443 1449 1477 1780 2558 2900 2936 2937 2947 2985 2995 2998 3017 3034 3055 3070 3074 3090 3104", "to_the_nearest_spectators_Å": ["H10–C(l) 2.40", "H17–C(l) 2.41", "H21–O(l) 2.49"], "structure_Å": "Ru1 0.00 0.00 0.78; C2 3.14 -3.10 1.66; H3 2.53 -4.01 1.73; H4 3.99 -3.09 2.35; C5 2.45 -1.84 1.45; H6 2.95 -1.03 2.02; C7 0.98 -1.79 1.66; H8 0.80 -1.72 2.74; C9 -0.13 -2.38 1.00; H10 -0.95 -2.54 1.71; H11 0.37 -3.72 0.51; C12 -3.05 1.18 4.18; H13 -3.30 2.18 3.80; H14 -3.98 0.74 4.58; H15 -2.33 1.29 5.01; C16 -2.49 0.29 3.07; H17 -3.23 0.20 2.26; H18 -2.30 -0.73 3.44; C19 -1.24 0.87 2.50; C20 -1.22 1.89 1.50; H21 -2.20 2.20 1.09; C22 -0.15 2.91 1.44; H23 -0.46 3.98 1.67; C24 1.13 2.52 1.97; H25 1.85 3.25 2.33; C26 1.20 1.16 2.47; H27 2.18 0.80 2.80; C28 0.04 0.50 2.97; H29 0.12 -0.27 3.73; Ru(s) -0.74 1.18 -1.64; Ru(s) 0.57 -1.18 -1.60; Ru(s) -2.02 -1.06 -0.84; Ru(s) 1.18 2.24 -0.19; Ru(s) 2.48 -0.15 -0.23; Ru(s) 3.84 -2.58 -0.24; Ru(s) -0.63 -3.39 -0.79; Ru(s) -0.15 4.60 -0.22; C(l) -2.46 -4.39 1.51; C(l) -5.51 0.16 1.47; O(l) -3.12 4.49 0.81"}}, "notes": ["The two faces' tops are bound in unlike ways, so their difference includes a change of path."], "doubts": ["The barrier to getting through the layer from the gas has no estimate here, and may be what limits this step.", "Some of these results are doubtful; see the notes after them."], "notes_on_the_results": {"doubts": ["In rev-vdW-DF2 1 of 4 starts of Ru(CH2CHCHCH2)(PhEt)* didn't stay as they were. The lowest of those became Ru(PhEt)* + CH2CHCHCH2*, 0.79 eV below the given state, which may be short-lived.", "Ru(CH2CHCHCH2)(PhEt)* on the clean face has a ring that lies on the slab, and holds its Ru by only one carbon, so it's well on the way to splitting."]}, "run_times": ["a search for a fragment's layers with the learned potential PET-MAD (170 atoms): 7,143 s on 16 vCPUs (AMD EPYC).", "anneals by molecular dynamics, and relaxations with a learned potential, and not DFT (120 atoms): 60 s on one shared H100.", "relaxations with a learned potential, and not DFT (120 atoms): 2 s on one shared H100.", "rev-vdW-DF2 relaxation of a slab in our DFT code, 4 runs (120 atoms): 551 to 918 s each on 16 vCPUs (AMD EPYC, Intel Xeon).", "rev-vdW-DF2 single point on a slab in our DFT code, with a search for lower electronic states, 3 runs (120 to 149 atoms): 83 to 2,869 s each on 16 vCPUs (Intel Xeon).", "a search for a fragment's poses with the learned potential PET-MAD (129 atoms): 3,362 s on 16 vCPUs (Intel Xeon).", "a search for a step's saddles with the learned potential PET-MAD, 2 runs (129 to 149 atoms): 914 to 1,936 s each on 16 vCPUs (AMD EPYC).", "a search for a fragment's poses among spectators with the learned potential PET-MAD (149 atoms): 1,579 s on 16 vCPUs (Intel Xeon).", "rev-vdW-DF2 search for a saddle and its ends in our DFT code, with the learned potential PET-MAD choosing the steps (149 atoms): 1,728 s on 16 vCPUs (AMD EPYC).", "r²SCAN+rVV10 single point on a slab in our DFT code, with a search for lower electronic states, 2 runs (120 to 149 atoms): 349 to 1,995 s each on 16 vCPUs (AMD EPYC, Intel Xeon).", "optB88-vdW single point on a slab in our DFT code, with a search for lower electronic states, 2 runs (120 to 149 atoms): 85 to 231 s each on 16 vCPUs (AMD EPYC, Intel Xeon).", "RPBE single point on a slab in our DFT code, with a search for lower electronic states, 2 runs (120 to 149 atoms): 59 to 134 s each on 16 vCPUs (AMD EPYC, Intel Xeon).", "rev-vdW-DF2 force constants of an adsorbate by finite differences in our DFT code, 5 runs (149 atoms): 1,467 to 5,024 s each on 16 vCPUs (AMD EPYC, Intel Xeon)."]}